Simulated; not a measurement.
{"material": "amorphous SiO₂/largely crystalline HfO₂ with an oxide layer of 75% Gd and 25% Li", "family": "dipole layers between amorphous silica and largely crystalline hafnia", "design": {"dopant": "Gd", "codopant": "Li", "share": 25}, "added_cations_1e14_per_cm2": {"Gd": 5.44, "Li": 1.81}, "method": "Learned potentials made this structure. NEP89 quenched the two films, and PET-MAD relaxed them, and then, with every mass set to 25 u, melted the middle of the stack at 5000 K, held it at 3200 K for 4.5 ps, cooled it to 1400 K in 9 ps and then to 100 K, and relaxed it. r²SCAN in VASP at 420 eV (PAW, Γ point, dipole correction) then relaxed it for up to 12 steps, towards 0.12 eV/Å. Atoms tagged 0 stayed where the potentials put them, and those tagged 2 moved as one body. A threshold shift is the vacuum step of a blank, which is the same stack with a layer of HfO₂, less this stack's. The learned potential is poor for open 4f shells, so it melted Y in place of Gd, and only the DFT relaxation tells the two apart. There Gd is trivalent, with its 4f electrons held in the core, so their levels are left out of the gap. Our DFT code has no PAW file of Eu, Gd or Yb with 4f in the core, so VASP calculated these cells. The undoped ones are our DFT code's.", "check_against_measurements": "This method missed its check: for six elements, differences between mean shifts were 0.32 V off, where 0.25 was allowed and predicting no change gives 0.44. That supports a large change's direction, and not its size. The other quantities are unchecked. Measured with Gd alone, in other stacks: about −0.35 V from a cap of unknown dose, though +0.11 V without the gate's silicon overlayer (Caraveo-Frescas et al., Applied Physics Letters, 2012). No measured shift was compared for Li.", "limits": "There is no silicon channel, gate metal or fixed charge, and the layer was put at the interface by hand. The potentials have no explicit long-range electrostatics. PET-MAD's energies favour large dipoles more than r²SCAN's do, so it probably exaggerates differences between layers. The slab's free faces can set its gap. The melt's height is fixed by an assumed volume for each oxide, which the added thickness mostly repeats.", "note": "This is one small glass. Its step scatters from glass to glass by 0.6 to 1.2 V, depending on the layer, so only the mean of many is a prediction. A state's shares are of its weight inside VASP's PAW spheres, and another division would give other shares.", "zero_of_the_shifts": "The blank only adds HfO₂ to HfO₂, which should shift nothing, yet its vacuum step lies 0.26 ± 0.05 V from that of the stack with no layer, for an unknown cause. So the zero of these shifts is unsure by about that much, and those from the blank were mostly more negative than the measured ones.", "threshold_shift_of_all_cells_V": {"mean": -0.629, "standard_error": 0.085, "cells": 126, "mean_from_the_stack_with_no_layer": -0.366}, "r2SCAN": {"vacuum_step_hafnia_less_silica_eV": -0.59, "slab_gap_eV": 4.06, "highest_filled_state_shares": {"O": 0.94, "Si": 0.0, "Hf": 0.05, "Li": 0.0, "Gd": 0.01}, "lowest_empty_state_shares": {"O": 0.22, "Si": 0.05, "Hf": 0.33, "Li": 0.01, "Gd": 0.39}, "threshold_shift_V": -0.556, "largest_force_left_eV_per_angstrom": 0.153, "dopants": {"Gd": {"effective_coordination_number": 5.39, "oxygen_bond_angstrom": 2.29, "share_of_its_oxygens_on_Si": 0.46, "share_of_its_oxygens_on_Hf": 0.77}, "Li": {"effective_coordination_number": 2.32, "oxygen_bond_angstrom": 1.932, "share_of_its_oxygens_on_Si": 1.0, "share_of_its_oxygens_on_Hf": 0.4}}, "Si_O_Si_bridges": 38, "oxygens_on_one_Si": 20, "O_O_bonds": 0}, "structure_from_the_learned_potentials": {"cell_angstrom": [10.5, 10.5, 29.0], "elements": "O O O O O O O O O Si O O Si Si O Si Si Si O O O O O O O Si O O O O O Si O O O O O O O O O O Si Si Si O Si O O O Si O O O Si Si O O Si Si Si O Si O Si Si O O Si O Si Si O Hf O O Hf Hf Hf O O Hf Hf O O O O Hf O O O O Hf Hf Hf Hf Hf O O O O Hf Hf O O O Hf O Hf O O O Hf Hf O O Hf O O Hf O Hf O O O Hf Hf O O O O O O Hf O O O O O O O O O O O O O O Li O O O Li O Gd O Gd Gd Gd Gd O Gd", "tags": "011011101101010001010010001001110010000111001101111111010001000001001111211122121221111211221111112221122222122211212222221212211111221222121111111111111111111111", "positions_angstrom": [[2.528, 2.356, 7.892], [2.864, 1.86, 15.293], [7.018, 2.938, 19.192], [9.384, 2.866, 5.619], [2.688, 3.7, 12.026], [0.128, 6.322, 11.907], [2.762, 7.536, 11.167], [5.701, 1.542, 8.278], [4.049, 1.989, 10.45], [2.341, 8.412, 9.818], [9.777, 0.232, 5.889], [9.263, 5.198, 9.962], [1.121, 2.605, 8.666], [7.023, 4.511, 18.82], [4.651, 5.591, 5.35], [5.046, 5.304, 8.504], [5.757, 1.38, 6.665], [9.772, 9.278, 9.87], [10.267, 6.33, 7.705], [0.407, 2.918, 14.21], [6.161, 8.542, 8.007], [0.676, 4.146, 8.51], [4.474, 8.916, 12.916], [8.3, 8.687, 6.338], [2.06, 7.514, 8.49], [2.782, 2.344, 6.274], [2.092, 8.246, 13.552], [6.246, 7.569, 5.564], [6.214, 5.723, 7.472], [8.733, 10.247, 10.732], [0.954, 9.297, 10.109], [9.236, 6.416, 11.051], [2.756, 3.814, 5.586], [6.211, 10.37, 6.19], [9.438, 5.435, 14.395], [10.495, 1.789, 7.825], [9.468, 9.701, 8.344], [2.093, 6.323, 6.18], [4.251, 1.66, 6.052], [3.801, 9.083, 9.441], [1.372, 2.235, 10.226], [6.226, 9.126, 10.409], [6.706, 8.83, 6.51], [8.045, 3.649, 6.206], [3.377, 7.666, 12.695], [10.136, 0.653, 15.835], [3.29, 5.213, 6.168], [6.882, 10.137, 12.631], [5.132, 0.298, 14.473], [4.962, 6.691, 9.441], [8.796, 1.166, 16.64], [5.489, 3.93, 9.385], [6.562, 1.389, 10.608], [9.3, 7.777, 10.157], [1.117, 7.121, 7.219], [0.168, 4.431, 14.751], [1.428, 1.684, 5.625], [7.371, 4.934, 5.378], [9.78, 4.975, 8.471], [2.68, 2.254, 11.292], [6.162, 5.963, 5.867], [6.855, 2.518, 6.229], [9.676, 9.382, 6.773], [8.59, 4.231, 7.646], [10.389, 1.69, 6.193], [5.278, 8.33, 9.335], [3.717, 4.89, 7.698], [0.492, 8.458, 6.528], [7.098, 10.375, 11.027], [7.88, 6.313, 11.893], [5.458, 2.278, 9.698], [5.843, 9.537, 13.717], [3.512, 9.144, 23.65], [1.151, 2.052, 16.24], [0.009, 2.851, 19.794], [0.237, 4.049, 16.322], [1.763, 2.743, 23.22], [1.763, 7.992, 23.218], [0.009, 4.265, 18.391], [7.014, 6.703, 23.587], [3.571, 2.795, 19.689], [3.512, 5.328, 22.12], [5.263, 7.992, 23.219], [9.101, 8.105, 13.727], [9.374, 2.333, 17.635], [4.849, 7.862, 17.648], [4.842, 2.664, 17.53], [0.016, 0.079, 22.119], [3.554, 5.553, 19.864], [1.944, 8.167, 17.907], [0.01, 3.894, 23.644], [5.262, 9.459, 21.83], [1.789, 1.626, 19.513], [5.251, 1.552, 19.358], [3.58, 4.273, 18.153], [8.723, 6.97, 19.371], [5.438, 1.886, 15.786], [5.615, 5.121, 18.216], [0.014, 6.704, 23.586], [3.514, 1.454, 23.592], [1.763, 4.208, 21.828], [5.163, 6.936, 19.493], [3.505, 9.49, 18.084], [8.765, 9.463, 21.826], [1.765, 1.481, 21.638], [8.766, 6.734, 21.632], [8.763, 2.741, 23.213], [0.014, 9.146, 23.644], [8.847, 1.404, 19.544], [7.01, 3.892, 23.64], [5.26, 1.48, 21.632], [7.014, 1.453, 23.583], [0.255, 7.183, 13.85], [1.718, 6.989, 19.553], [5.263, 6.731, 21.635], [1.449, 5.402, 14.351], [5.261, 2.742, 23.214], [8.762, 4.211, 21.825], [8.768, 1.483, 21.63], [0.012, 5.328, 22.118], [1.765, 6.73, 21.635], [7.013, 0.076, 22.118], [0.0, 0.329, 19.953], [3.513, 3.895, 23.646], [10.422, 8.052, 19.441], [7.012, 5.328, 22.118], [3.513, 0.077, 22.124], [10.448, 5.595, 19.959], [5.275, 0.133, 17.798], [3.502, 0.294, 19.828], [1.692, 5.563, 18.096], [3.533, 8.132, 19.787], [1.766, 9.456, 21.826], [8.764, 7.994, 23.215], [7.044, 5.552, 20.086], [3.513, 6.703, 23.59], [0.013, 1.453, 23.59], [5.26, 4.209, 21.824], [8.655, 7.75, 17.477], [7.013, 9.144, 23.643], [7.021, 0.512, 20.004], [8.536, 0.007, 17.784], [8.492, 5.004, 18.22], [6.921, 8.006, 19.403], [3.516, 4.982, 16.243], [0.579, 7.693, 15.752], [7.421, 1.47, 15.89], [3.23, 9.274, 16.013], [0.545, 1.859, 12.721], [6.435, 8.473, 14.77], [1.719, 0.488, 17.736], [5.38, 3.331, 14.576], [1.674, 5.243, 11.521], [3.948, 6.33, 13.346], [7.623, 6.696, 13.913], [1.785, 3.024, 17.932], [2.63, 7.045, 16.108], [2.97, 10.375, 14.182], [6.8, 8.938, 17.372], [10.484, 9.059, 17.388], [2.314, 1.103, 12.38], [3.502, 4.257, 14.111]]}, "structure_after_r2SCAN": {"cell_angstrom": [10.5, 10.5, 29.0], "elements": "O O O O O O O O O Si O O Si Si O Si Si Si O O O O O O O Si O O O O O Si O O O O O O O O O O Si Si Si O Si O O O Si O O O Si Si O O Si Si Si O Si O Si Si O O Si O Si Si O Hf O O Hf Hf Hf O O Hf Hf O O O O Hf O O O O Hf Hf Hf Hf Hf O O O O Hf Hf O O O Hf O Hf O O O Hf Hf O O Hf O O Hf O Hf O O O Hf Hf O O O O O O Hf O O O O O O O O O O O O O O Li O O O Li O Gd O Gd Gd Gd Gd O Gd", "tags": "011011101101010001010010001001110010000111001101111111010001000001001111211122121221111211221111112221122222122211212222221212211111221222121111111111111111111111", "positions_angstrom": [[2.528, 2.356, 7.892], [2.749, 2.062, 15.336], [6.647, 3.3, 19.16], [9.384, 2.866, 5.619], [2.627, 4.02, 11.731], [0.028, 6.456, 11.896], [2.699, 7.565, 11.128], [5.701, 1.542, 8.278], [4.039, 2.076, 10.424], [2.306, 8.453, 9.79], [9.777, 0.232, 5.889], [9.276, 5.207, 9.961], [1.121, 2.605, 8.666], [6.666, 4.857, 18.724], [4.651, 5.591, 5.35], [5.046, 5.304, 8.504], [5.757, 1.38, 6.665], [9.715, 9.288, 9.876], [10.267, 6.33, 7.705], [0.624, 3.412, 14.095], [6.161, 8.542, 8.007], [0.676, 4.146, 8.51], [4.311, 9.094, 12.854], [8.3, 8.687, 6.338], [2.06, 7.514, 8.49], [2.782, 2.344, 6.274], [1.886, 8.484, 13.39], [6.246, 7.569, 5.564], [6.214, 5.723, 7.472], [8.684, 10.269, 10.73], [0.906, 9.303, 10.098], [9.142, 6.445, 11.026], [2.756, 3.814, 5.586], [6.211, 10.37, 6.19], [9.243, 5.721, 14.301], [10.495, 1.789, 7.825], [9.468, 9.701, 8.344], [2.093, 6.323, 6.18], [4.251, 1.66, 6.052], [3.775, 9.111, 9.418], [1.347, 2.24, 10.211], [6.186, 9.165, 10.404], [6.706, 8.83, 6.51], [8.045, 3.649, 6.206], [3.221, 7.836, 12.679], [9.805, 1.239, 15.714], [3.29, 5.213, 6.168], [6.741, 10.269, 12.61], [4.939, 0.502, 14.416], [4.943, 6.708, 9.422], [8.441, 1.62, 16.553], [5.516, 3.955, 9.37], [6.566, 1.449, 10.586], [9.196, 7.796, 10.109], [1.117, 7.121, 7.219], [0.014, 4.804, 14.72], [1.428, 1.684, 5.625], [7.371, 4.934, 5.378], [9.78, 4.975, 8.471], [2.676, 2.492, 11.21], [6.162, 5.963, 5.867], [6.855, 2.518, 6.229], [9.676, 9.382, 6.773], [8.59, 4.231, 7.646], [10.389, 1.69, 6.193], [5.258, 8.349, 9.329], [3.717, 4.89, 7.698], [0.492, 8.458, 6.528], [7.052, 10.425, 11.019], [7.751, 6.28, 11.794], [5.464, 2.313, 9.683], [5.655, 9.742, 13.681], [3.146, 9.51, 23.528], [0.979, 2.362, 16.181], [-0.316, 3.203, 19.698], [-0.145, 4.268, 16.226], [1.397, 3.11, 23.097], [1.397, 8.359, 23.095], [-0.367, 4.584, 18.29], [6.648, 7.07, 23.464], [3.208, 3.129, 19.612], [3.146, 5.695, 21.997], [4.897, 8.358, 23.096], [8.8, 8.293, 13.431], [8.902, 2.763, 17.629], [4.472, 8.164, 17.559], [4.541, 3.003, 17.497], [-0.35, 0.445, 21.996], [3.18, 5.908, 19.746], [1.585, 8.526, 17.852], [-0.356, 4.26, 23.521], [4.896, 9.825, 21.708], [1.428, 1.975, 19.427], [4.896, 1.888, 19.271], [3.252, 4.581, 18.089], [8.366, 7.316, 19.264], [5.024, 2.144, 15.752], [5.256, 5.465, 18.128], [-0.352, 7.071, 23.464], [3.148, 1.82, 23.47], [1.397, 4.574, 21.706], [4.811, 7.277, 19.395], [3.171, 9.799, 18.028], [8.399, 9.829, 21.704], [1.399, 1.848, 21.516], [8.4, 7.1, 21.509], [8.397, 3.108, 23.09], [-0.352, 9.512, 23.521], [8.468, 1.751, 19.443], [6.644, 4.258, 23.517], [4.894, 1.846, 21.51], [6.648, 1.819, 23.46], [0.005, 7.523, 13.756], [1.347, 7.319, 19.446], [4.897, 7.097, 21.512], [1.223, 5.889, 14.464], [4.895, 3.109, 23.091], [8.396, 4.577, 21.702], [8.402, 1.849, 21.508], [-0.354, 5.694, 21.995], [1.399, 7.096, 21.512], [6.647, 0.442, 21.995], [-0.364, 0.686, 19.826], [3.147, 4.261, 23.523], [10.058, 8.383, 19.364], [6.646, 5.694, 21.995], [3.147, 0.443, 22.001], [10.084, 5.934, 19.838], [4.9, 0.474, 17.702], [3.131, 0.638, 19.728], [1.31, 5.922, 17.955], [3.194, 8.473, 19.704], [1.4, 9.823, 21.704], [8.398, 8.361, 23.092], [6.695, 5.911, 19.979], [3.147, 7.069, 23.467], [-0.353, 1.819, 23.467], [4.894, 4.575, 21.701], [8.332, 8.089, 17.388], [6.647, 9.51, 23.52], [6.66, 0.854, 19.884], [8.214, 0.393, 17.645], [8.124, 5.358, 18.105], [6.56, 8.339, 19.278], [3.167, 5.174, 16.183], [0.264, 8.205, 15.585], [7.041, 1.854, 15.824], [2.928, 9.564, 15.975], [0.553, 2.379, 12.574], [6.23, 8.681, 14.747], [1.373, 0.851, 17.625], [5.042, 3.584, 14.548], [1.683, 5.625, 11.275], [3.767, 6.527, 13.387], [7.353, 6.832, 13.792], [1.444, 3.373, 17.86], [2.312, 7.32, 16.083], [2.758, 10.572, 14.105], [6.45, 9.261, 17.211], [10.136, 9.457, 17.342], [2.294, 1.509, 12.432], [3.137, 4.423, 14.03]]}, "run_times": ["melt and quench of 2 cells with the learned potential PET-MAD, 64 runs (162 atoms): 2,185 to 7,418 s each on 4 vCPUs (AMD EPYC, Intel Xeon).", "r²SCAN relaxation in VASP, 126 runs (162 atoms): 1,263 to 5,955 s each on 16 vCPUs (AMD EPYC, Intel Xeon).", "HSE06 single point in VASP, 4 runs (162 atoms): 1,555 to 2,656 s each on 16 vCPUs (AMD EPYC)."]}